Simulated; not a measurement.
{"formula": "CuGa2AsTe2", "space_group": "I-4m2", "property": "point defect", "of": {"defect": "Si on Ga's site"}, "method": {"name": "HSE06 supercell at one k-point, with the atoms held where r²SCAN+rVV10 left them after a search in PBEsol, and corrected for its size", "program": "VASP 6.6.1, with our DFT code for the band gap and the permittivities, and pydefect 0.10.1 for the correction", "known_error": "Twenty donors' levels were 0.13 eV from measured ones on average, but the eight deeper than 0.1 eV were 0.3 off and the worst 1.2."}, "notes": ["Only the nearest neighbours are listed, so longer bonds may be left out.", "The remaining notes are on the crystal's structure and ground state.", "The ground state's two gaps alone don't show whether spin–orbit coupling has inverted the bands.", "r²SCAN+rVV10 puts Cu's and Ag's filled d levels too high, so such a compound's gap is typically 0.6 to 1.1 eV too narrow, and can close.", "With spin–orbit coupling a gap in r²SCAN+rVV10 is usually too narrow, unless the bands are inverted, so it needn't be nearer the real one than the gap without."], "caution": "Some of these results are doubtful; see the notes after them.", "values": {"host_band_gap_eV": 0.94, "stable_charges": [1, 0], "further_charges_may_be_stable": true, "transition_levels": [{"charges": "+1/0", "above_valence_band_eV": null, "below_conduction_band_eV": null}]}, "structure": {"cell": {"a": 4.141, "c": 17.755}, "sites": [["Cu", "2a", 0, 0, 0], ["Ga", "4e", 0, 0, 0.3266], ["As", "2c", 0, 0.5, 0.25], ["Te", "4f", 0, 0.5, 0.582]], "relaxed_in": "r²SCAN+rVV10", "starting_structure": "a calculated one, made by putting other elements into a structure from the Materials Project or the Crystallography Open Database and relaxing it with the learned potential PET-OMat"}, "ground_state": {"method": "r²SCAN+rVV10", "program": "our DFT code", "energy_above_hull_meV_per_atom": 17, "magnetic_order": "none"}, "notes_on_the_results": {"notes": ["Charges from +1 to −3 were calculated, in a supercell of 54 atoms whose images lie 12.4 Å apart. There, at one mean-value k-point, away from Γ, VASP relaxed 17 defect structures with PBEsol, and then, with r²SCAN+rVV10, the best at each charge that the defect held. A relaxation stops, often at its first step in the second functional, once it is predicted to gain under 4 meV more in the first or 8 meV in the second, and that gain is counted. One that runs out of steps may have up to 50 meV left. The size correction (after Kumagai and Oba) uses a static permittivity of 12.3 to 12.5 by axis, from our DFT code's perturbation theory with r²SCAN. That functional gives this crystal a direct gap of only 0.42 eV, so the permittivity is a rough one, from a coarse k-mesh that avoids the points of high symmetry.", "VASP then ran HSE06 on three of the defect's structures and on the perfect cell, with the atoms held. Those are the states that were stable in r²SCAN or might become so, and the hybrid hasn't tested any other charge. The valence-band top is the perfect cell's highest level, moved by r²SCAN's step from its k-point to the true top, and the gap of 0.9 eV is HSE06's by our DFT code. These values leave out spin–orbit coupling, which narrows the ground state's gap by 0.15 eV.", "As the Fermi level rises through the gap, the defect's charge goes from +1 to 0. (+1/0) isn't settled: at a charge of 0, the search for a trapped electron found only one that has at most a quarter of its orbital on any one atom, and whose depth this method can't give. It isn't known whether the defect can turn negative.", "Counting from the valence-band top, the study from r²SCAN+rVV10's energies, in the same gap, has (+1/0) at 0.92 eV.", "At a charge of +1, it has 2 As at 2.42 Å and 2 Te at 2.58 Å, where Ga had 2 As at 2.48 Å and 2 Te at 2.63 Å.", "These further numbers aren't settled. By HSE06's own states, at +1, 0 and −1, (+1/0) lies 0.11 eV inside the conduction band."]}, "run_times": {"this_property": ["Our DFT code, r²SCAN single point, 2 runs (6 atoms): 8 s (64 k-points) and 9 s (243 k-points) on 4 vCPUs (AMD EPYC).", "Our DFT code, r²SCAN single point with band energies, 3 runs (6 atoms): from 9 s (147 k-points, bands at 4 k-points) to 16 s (144 k-points, bands at 87 k-points) on 4 vCPUs (AMD EPYC), summing to 38 s.", "Our DFT code, HSE06 single point with band energies (6 atoms, 147 k-points, bands at 4 k-points): 87 s on 16 vCPUs (AMD EPYC).", "Our DFT code, HSE06 single point (6 atoms, 147 k-points): 37 s on 16 vCPUs (AMD EPYC).", "Our DFT code, r²SCAN DFPT permittivity and Born charges with their ground state (6 atoms, 64 k-points): 4.2 min on 4 vCPUs (AMD EPYC).", "Our DFT code, r²SCAN DFPT Γ-point phonons with their ground state (6 atoms, 64 k-points): 18 min on 4 vCPUs (AMD EPYC).", "pydefect, finite-size charge corrections, 26 runs: 1 to 3 s each on 4 vCPUs, summing to 54 s.", "Its runs, timed or not, include those on the perfect crystal, and the semilocal search for the defect's structures."]}}